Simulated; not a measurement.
{"material": "amorphous P₀.₇Si₀.₃O₂.₃₅ on Ge", "family": "amorphous insulators on silicon, germanium and other cubic channels", "design": {"channel": "Ge", "host": "P", "guest": "Si", "share": 0.3, "nitrogen": 0}, "what": "one periodic stack of amorphous P₀.₇Si₀.₃O₂.₃₅ and Ge(001), with two interfaces", "formula": "Ge88O110P28Si12", "method": "A stack is periodic, with two abrupt interfaces on Ge(001), and has no native oxide, interlayer, hydrogen or fixed charge. The insulator has just enough extra anions to take the electrons of the faces' cut bonds. The insulator was melted and quenched between the faces by the learned potential PET-MAD, with every mass set to 25 u, under restraints that keep the channel whole, its back bonds free of anions, the anions apart and the film unpolarised. Then r²SCAN relaxed it for up to about eight steps at one k-point, with the channel's inner planes held, and lined up the two sides by the potentials at their atoms. The insulator's edges are medians over 5 cells of the glass alone, which PET-MAD quenched and r²SCAN relaxed. They are from PBE0 with 1/ε∞ of exact exchange, in one snapshot of PET-MAD's zero-point and 300 K vibrations. The channel's edges are HSE06's at r²SCAN's lattice, with the valence edge raised as spin–orbit coupling raises r²SCAN's. The code is our DFT code, but for the channel's lattice and spin–orbit shift and the glass's ε∞, which are VASP's.", "check_against_measurements": {"summary": "This method failed its check, against internal photoemission from one group on 12 channels and photoemission from seven groups on silicon. Between channels, a change in the insulator's conduction edge over the channel's valence edge was 0.68 eV off (root mean square), where 0.5 was allowed and predicting no change gives 0.70. A change of insulator was 0.69 eV off for electrons, against 0.64, and 0.87 for holes, against 0.92. Without silica, both were about twice as far off as predicting no change. Against internal photoemission, the conduction edges of insulators other than silica lay 0.5 eV too low on silicon, on average, and 0.5 eV too high on germanium. Barriers for holes were 0.7 eV too high on average, and Al₂O₃'s and HfO₂'s on silicon 0.9 to 2.3 eV too high. Nine of the alloy channels weren't compared, SiGe among them. The channel's gap, which the barrier for electrons subtracts, is unchecked, as are the density, the permittivity and the bonds.", "properties": {}}, "caveats": ["The potential feels no long-range field, and it sets where the ions near the interface end up, and so the interface's dipole. Melting eight pairs again in r²SCAN moved their mean barriers by up to 0.7 eV, and the standard errors leave that out.", "A stack has a gap if r²SCAN gives it over 0.3 eV at its one k-point. The others are averaged in, and the mean is unsound if they are the majority.", "By our own rule, a cell is partly crystallised if its cations' strongest Bragg peak is over half a perfect crystal's. Glassy ones have 0.15 to 0.4 of it, and some lie between.", "The hybrid's gaps of these glasses can miss those of real films by about 2 eV either way. Silica's is 9.9 eV against a measured 8.9 (Afanas'ev and Stesmans, 2000)."], "this_stack": {"electron_barrier_ev": 4.517, "hole_barrier_ev": 4.582, "r2scan_gap_at_one_k_point_ev": 0.643}, "mean_of_all_stacks": {"electron_barrier_ev": null, "hole_barrier_ev": null, "percent_with_a_gap": 30.0}, "partly_crystallised": false, "strongest_bragg_peak_of_the_cations": 0.285, "mean_atom_of_the_channel_faces": {"bonds_to_insulator_anions": 2.125, "bonds_to_insulator_cations": 0.0, "bonds_along_the_face": 0.0, "share_with_under_four_bonds": 0.0}, "largest_force_left_ev_angstrom": 0.067, "quench_ps": 13.8, "structure_from_learned_potential": {"lattice_angstrom": [[11.361, 0.0, 0.0], [0.0, 11.361, 0.0], [0.0, 0.0, 36.506]], "sites_fractional": [["Ge", 0.0331, 0.0165, 0.3877], ["Ge", 0.2448, 0.2194, 0.3897], ["Ge", 0.9766, 0.4677, 0.3871], ["Ge", 0.2762, 0.7691, 0.3873], ["Ge", 0.4773, 0.9727, 0.3868], ["Ge", 0.7702, 0.2724, 0.3833], ["Ge", 0.5331, 0.5107, 0.3887], ["Ge", 0.7371, 0.7206, 0.3869], ["Ge", 0.1314, 0.3663, 0.353], ["Ge", 0.3769, 0.1169, 0.3482], ["Ge", 0.1329, 0.8724, 0.3486], ["Ge", 0.3824, 0.6194, 0.3526], ["Ge", 0.6322, 0.3792, 0.3459], ["Ge", 0.8813, 0.1209, 0.3517], ["Ge", 0.6281, 0.8692, 0.3516], ["Ge", 0.8808, 0.6178, 0.3486], ["Ge", 0.0021, 0.2486, 0.312], ["Ge", 0.2504, 0.9998, 0.3095], ["Ge", 0.001, 0.7508, 0.3107], ["Ge", 0.2506, 0.4991, 0.3137], ["Ge", 0.5007, 0.2497, 0.3117], ["Ge", 0.751, 0.9989, 0.313], ["Ge", 0.5006, 0.7482, 0.3119], ["Ge", 0.7525, 0.5035, 0.3087], ["Ge", 0.125, 0.125, 0.2723], ["Ge", 0.375, 0.375, 0.2723], ["Ge", 0.125, 0.625, 0.2723], ["Ge", 0.375, 0.875, 0.2723], ["Ge", 0.625, 0.125, 0.2723], ["Ge", 0.875, 0.375, 0.2723], ["Ge", 0.625, 0.625, 0.2723], ["Ge", 0.875, 0.875, 0.2723], ["Ge", 0.0, 0.0, 0.2334], ["Ge", 0.25, 0.25, 0.2334], ["Ge", 0.0, 0.5, 0.2334], ["Ge", 0.25, 0.75, 0.2334], ["Ge", 0.5, 0.0, 0.2334], ["Ge", 0.75, 0.25, 0.2334], ["Ge", 0.5, 0.5, 0.2334], ["Ge", 0.75, 0.75, 0.2334], ["Ge", 0.125, 0.375, 0.1945], ["Ge", 0.375, 0.125, 0.1945], ["Ge", 0.125, 0.875, 0.1945], ["Ge", 0.375, 0.625, 0.1945], ["Ge", 0.625, 0.375, 0.1945], ["Ge", 0.875, 0.125, 0.1945], ["Ge", 0.625, 0.875, 0.1945], ["Ge", 0.875, 0.625, 0.1945], ["Ge", 0.0, 0.25, 0.1556], ["Ge", 0.25, 0.0, 0.1556], ["Ge", 0.0, 0.75, 0.1556], ["Ge", 0.25, 0.5, 0.1556], ["Ge", 0.5, 0.25, 0.1556], ["Ge", 0.75, 0.0, 0.1556], ["Ge", 0.5, 0.75, 0.1556], ["Ge", 0.75, 0.5, 0.1556], ["Ge", 0.125, 0.125, 0.1167], ["Ge", 0.375, 0.375, 0.1167], ["Ge", 0.125, 0.625, 0.1167], ["Ge", 0.375, 0.875, 0.1167], ["Ge", 0.625, 0.125, 0.1167], ["Ge", 0.875, 0.375, 0.1167], ["Ge", 0.625, 0.625, 0.1167], ["Ge", 0.875, 0.875, 0.1167], ["Ge", 0.9958, 0.0053, 0.0777], ["Ge", 0.2593, 0.2404, 0.0756], ["Ge", 0.0062, 0.4987, 0.075], ["Ge", 0.2424, 0.7582, 0.0794], ["Ge", 0.5116, 0.9932, 0.0753], ["Ge", 0.7504, 0.2475, 0.0767], ["Ge", 0.5016, 0.5031, 0.0791], ["Ge", 0.7548, 0.7478, 0.074], ["Ge", 0.1388, 0.3654, 0.0363], ["Ge", 0.3999, 0.1289, 0.0352], ["Ge", 0.1492, 0.9077, 0.0412], ["Ge", 0.3826, 0.6411, 0.0458], ["Ge", 0.6311, 0.3882, 0.0397], ["Ge", 0.896, 0.1493, 0.037], ["Ge", 0.6458, 0.8848, 0.0313], ["Ge", 0.8962, 0.6363, 0.0334], ["Ge", 0.0234, 0.3054, 0.9814], ["Ge", 0.2995, 0.0039, 0.9894], ["Ge", 0.0107, 0.8053, 0.0004], ["Ge", 0.2755, 0.509, 0.0061], ["Ge", 0.5307, 0.2605, 0.995], ["Ge", 0.799, 0.0089, 0.9931], ["Ge", 0.481, 0.7739, 0.0024], ["Ge", 0.7888, 0.4729, 0.0017], ["O", 0.8886, 0.0842, 0.5181], ["O", 0.2936, 0.7009, 0.9415], ["O", 0.2045, 0.2176, 0.8509], ["O", 0.0023, 0.7407, 0.4567], ["P", 0.0685, 0.6755, 0.4245], ["P", 0.4381, 0.1536, 0.9278], ["P", 0.4, 0.3577, 0.4514], ["O", 0.1538, 0.9828, 0.632], ["O", 0.598, 0.2286, 0.5357], ["O", 0.5021, 0.6835, 0.9617], ["O", 0.4416, 0.5783, 0.9032], ["Si", 0.9442, 0.2136, 0.7722], ["O", 0.0953, 0.0056, 0.7003], ["P", 0.9471, 0.7001, 0.8318], ["O", 0.7887, 0.4152, 0.6041], ["O", 0.8584, 0.8881, 0.4836], ["O", 0.434, 0.2626, 0.9532], ["O", 0.269, 0.5541, 0.8337], ["O", 0.0398, 0.5424, 0.4279], ["O", 0.8118, 0.3732, 0.8436], ["O", 0.1351, 0.3906, 0.8096], ["O", 0.9341, 0.7467, 0.8723], ["Si", 0.1358, 0.4999, 0.837], ["O", 0.9069, 0.243, 0.6317], ["O", 0.1379, 0.117, 0.4066], ["O", 0.25, 0.5095, 0.6488], ["O", 0.4202, 0.6591, 0.7961], ["Si", 0.8817, 0.8496, 0.5881], ["O", 0.7884, 0.7337, 0.9559], ["O", 0.2314, 0.5767, 0.7658], ["O", 0.872, 0.3684, 0.4056], ["O", 0.9721, 0.9351, 0.4254], ["O", 0.6695, 0.0186, 0.5511], ["O", 0.9297, 0.5745, 0.9357], ["O", 0.8147, 0.6535, 0.8323], ["P", 0.6111, 0.2607, 0.493], ["O", 0.4952, 0.4223, 0.4275], ["O", 0.7405, 0.8163, 0.6571], ["O", 0.6244, 0.6394, 0.7676], ["O", 0.9435, 0.3593, 0.7729], ["O", 0.4828, 0.1661, 0.6583], ["P", 0.4078, 0.6108, 0.9402], ["Si", 0.0229, 0.4738, 0.9154], ["Si", 0.8224, 0.3616, 0.7985], ["O", 0.0043, 0.1652, 0.9585], ["O", 0.3766, 0.8711, 0.4067], ["P", 0.9068, 0.8428, 0.4481], ["O", 0.5374, 0.8483, 0.776], ["Si", 0.0383, 0.2908, 0.6439], ["P", 0.6003, 0.1484, 0.6394], ["O", 0.0669, 0.9497, 0.5003], ["Si", 0.9585, 0.0076, 0.7155], ["O", 0.5933, 0.0583, 0.7725], ["O", 0.2989, 0.2478, 0.7867], ["O", 0.7382, 0.5317, 0.7154], ["P", 0.1631, 0.6667, 0.95], ["P", 0.8007, 0.6168, 0.9396], ["P", 0.9854, 0.6855, 0.6402], ["O", 0.8531, 0.6372, 0.6411], ["P", 0.3814, 0.1688, 0.6912], ["Si", 0.7815, 0.9512, 0.6522], ["O", 0.0499, 0.5738, 0.623], ["O", 0.0468, 0.4081, 0.6704], ["O", 0.1108, 0.3641, 0.6122], ["O", 0.4474, 0.1067, 0.7239], ["O", 0.9186, 0.8819, 0.5476], ["P", 0.3235, 0.5639, 0.7931], ["O", 0.7268, 0.5166, 0.9569], ["O", 0.1638, 0.0111, 0.9643], ["Si", 0.6945, 0.1649, 0.9317], ["P", 0.7869, 0.7237, 0.8711], ["O", 0.5257, 0.0499, 0.4272], ["O", 0.0786, 0.4548, 0.8737], ["O", 0.7533, 0.478, 0.7835], ["O", 0.3912, 0.0445, 0.9466], ["O", 0.5642, 0.1509, 0.5977], ["Si", 0.1721, 0.2544, 0.8093], ["O", 0.6279, 0.6369, 0.631], ["O", 0.4443, 0.7107, 0.7222], ["O", 0.3456, 0.2585, 0.4261], ["O", 0.0294, 0.731, 0.6746], ["O", 0.8769, 0.3539, 0.9865], ["O", 0.7132, 0.8265, 0.8687], ["O", 0.7466, 0.0179, 0.4237], ["O", 0.9545, 0.8006, 0.8041], ["Si", 0.8628, 0.8153, 0.768], ["Si", 0.4987, 0.712, 0.7604], ["O", 0.6611, 0.2204, 0.4154], ["O", 0.3655, 0.183, 0.893], ["O", 0.1653, 0.1582, 0.9138], ["O", 0.6891, 0.2523, 0.6431], ["P", 0.131, 0.4746, 0.6406], ["O", 0.7571, 0.6195, 0.8969], ["O", 0.6435, 0.1333, 0.477], ["O", 0.8345, 0.679, 0.7583], ["O", 0.7503, 0.8946, 0.7818], ["O", 0.086, 0.3921, 0.9463], ["O", 0.6342, 0.618, 0.4054], ["O", 0.7688, 0.2015, 0.5808], ["O", 0.6574, 0.9247, 0.72], ["O", 0.2939, 0.0706, 0.6785], ["P", 0.6567, 0.1383, 0.5637], ["O", 0.661, 0.2431, 0.9677], ["O", 0.5095, 0.2661, 0.7673], ["O", 0.9014, 0.3893, 0.905], ["O", 0.1579, 0.6012, 0.9873], ["O", 0.5638, 0.1305, 0.9136], ["P", 0.9485, 0.9706, 0.5149], ["O", 0.3591, 0.8616, 0.9888], ["P", 0.0781, 0.0721, 0.9365], ["O", 0.8471, 0.9634, 0.613], ["O", 0.4788, 0.2786, 0.4796], ["O", 0.3147, 0.4331, 0.4694], ["P", 0.6341, 0.9265, 0.7595], ["O", 0.2514, 0.004, 0.8678], ["O", 0.2021, 0.7012, 0.4274], ["O", 0.8684, 0.0068, 0.6815], ["O", 0.6584, 0.0328, 0.6487], ["O", 0.3378, 0.2871, 0.6956], ["P", 0.7347, 0.5765, 0.7526], ["O", 0.8078, 0.7785, 0.4275], ["O", 0.1286, 0.5903, 0.918], ["P", 0.2426, 0.1254, 0.8795], ["O", 0.6517, 0.1967, 0.7187], ["O", 0.9882, 0.7733, 0.6069], ["P", 0.4174, 0.3114, 0.7981], ["O", 0.0112, 0.9927, 0.9134], ["O", 0.9159, 0.9133, 0.9834], ["P", 0.8647, 0.2948, 0.8768], ["O", 0.9392, 0.8915, 0.74], ["O", 0.0413, 0.6103, 0.8242], ["O", 0.9381, 0.131, 0.7363], ["P", 0.5622, 0.1609, 0.7449], ["O", 0.7677, 0.7608, 0.5913], ["O", 0.757, 0.2335, 0.8974], ["O", 0.759, 0.0491, 0.947], ["O", 0.6916, 0.3556, 0.4847], ["P", 0.7345, 0.7046, 0.6301], ["O", 0.9526, 0.2128, 0.8626], ["O", 0.3655, 0.5033, 0.9646], ["P", 0.6522, 0.0979, 0.435], ["O", 0.0718, 0.176, 0.7901], ["O", 0.1075, 0.181, 0.6614], ["O", 0.4019, 0.4442, 0.7867], ["O", 0.4622, 0.2905, 0.8346], ["O", 0.0842, 0.7735, 0.9554], ["P", 0.7918, 0.2926, 0.6139], ["O", 0.8099, 0.2164, 0.791], ["O", 0.0234, 0.7216, 0.3885], ["P", 0.158, 0.0524, 0.6651]]}, "structure_after_r2scan": {"lattice_angstrom": [[11.361, 0.0, 0.0], [0.0, 11.361, 0.0], [0.0, 0.0, 36.506]], "sites_fractional": [["Ge", 0.0292, 0.0202, 0.3883], ["Ge", 0.2358, 0.221, 0.3873], ["Ge", 0.9736, 0.4728, 0.3879], ["Ge", 0.2743, 0.7733, 0.3873], ["Ge", 0.4726, 0.9765, 0.3859], ["Ge", 0.7701, 0.2772, 0.3842], ["Ge", 0.53, 0.5166, 0.389], ["Ge", 0.7326, 0.7239, 0.3877], ["Ge", 0.126, 0.3708, 0.3527], ["Ge", 0.3712, 0.1184, 0.3473], ["Ge", 0.1284, 0.8749, 0.3496], ["Ge", 0.3794, 0.6223, 0.3529], ["Ge", 0.6294, 0.3815, 0.3471], ["Ge", 0.8782, 0.1236, 0.3525], ["Ge", 0.6259, 0.8725, 0.3521], ["Ge", 0.8763, 0.6212, 0.3496], ["Ge", 0.0003, 0.2486, 0.3118], ["Ge", 0.2477, 0.9977, 0.3089], ["Ge", 0.0003, 0.7503, 0.311], ["Ge", 0.2503, 0.4998, 0.3132], ["Ge", 0.5002, 0.25, 0.3115], ["Ge", 0.7509, 0.9998, 0.3128], ["Ge", 0.5005, 0.7487, 0.3119], ["Ge", 0.7516, 0.5034, 0.3089], ["Ge", 0.125, 0.125, 0.2723], ["Ge", 0.375, 0.375, 0.2723], ["Ge", 0.125, 0.625, 0.2723], ["Ge", 0.375, 0.875, 0.2723], ["Ge", 0.625, 0.125, 0.2723], ["Ge", 0.875, 0.375, 0.2723], ["Ge", 0.625, 0.625, 0.2723], ["Ge", 0.875, 0.875, 0.2723], ["Ge", 0.0, 0.0, 0.2334], ["Ge", 0.25, 0.25, 0.2334], ["Ge", 0.0, 0.5, 0.2334], ["Ge", 0.25, 0.75, 0.2334], ["Ge", 0.5, 0.0, 0.2334], ["Ge", 0.75, 0.25, 0.2334], ["Ge", 0.5, 0.5, 0.2334], ["Ge", 0.75, 0.75, 0.2334], ["Ge", 0.125, 0.375, 0.1945], ["Ge", 0.375, 0.125, 0.1945], ["Ge", 0.125, 0.875, 0.1945], ["Ge", 0.375, 0.625, 0.1945], ["Ge", 0.625, 0.375, 0.1945], ["Ge", 0.875, 0.125, 0.1945], ["Ge", 0.625, 0.875, 0.1945], ["Ge", 0.875, 0.625, 0.1945], ["Ge", 0.0, 0.25, 0.1556], ["Ge", 0.25, 0.0, 0.1556], ["Ge", 0.0, 0.75, 0.1556], ["Ge", 0.25, 0.5, 0.1556], ["Ge", 0.5, 0.25, 0.1556], ["Ge", 0.75, 0.0, 0.1556], ["Ge", 0.5, 0.75, 0.1556], ["Ge", 0.75, 0.5, 0.1556], ["Ge", 0.125, 0.125, 0.1167], ["Ge", 0.375, 0.375, 0.1167], ["Ge", 0.125, 0.625, 0.1167], ["Ge", 0.375, 0.875, 0.1167], ["Ge", 0.625, 0.125, 0.1167], ["Ge", 0.875, 0.375, 0.1167], ["Ge", 0.625, 0.625, 0.1167], ["Ge", 0.875, 0.875, 0.1167], ["Ge", 0.9938, 0.0072, 0.0779], ["Ge", 0.2549, 0.2442, 0.077], ["Ge", 0.0057, 0.4985, 0.0757], ["Ge", 0.2431, 0.756, 0.0804], ["Ge", 0.5073, 0.9954, 0.0765], ["Ge", 0.7479, 0.2478, 0.0769], ["Ge", 0.4984, 0.5036, 0.0808], ["Ge", 0.7504, 0.7494, 0.0753], ["Ge", 0.1318, 0.363, 0.0361], ["Ge", 0.3868, 0.1251, 0.0379], ["Ge", 0.1363, 0.8942, 0.0424], ["Ge", 0.3799, 0.6373, 0.0465], ["Ge", 0.6176, 0.384, 0.0415], ["Ge", 0.8887, 0.1463, 0.0365], ["Ge", 0.6345, 0.8806, 0.033], ["Ge", 0.8862, 0.632, 0.0361], ["Ge", 0.9939, 0.2944, 0.9872], ["Ge", 0.2743, 0.9953, 0.9979], ["Ge", 0.9949, 0.7949, 0.0036], ["Ge", 0.2673, 0.5085, 0.0085], ["Ge", 0.5121, 0.2556, 0.9981], ["Ge", 0.782, 0.0021, 0.9973], ["Ge", 0.4708, 0.7714, 0.0036], ["Ge", 0.769, 0.4776, 0.0063], ["O", 0.8415, 0.0897, 0.5183], ["O", 0.2775, 0.6983, 0.9431], ["O", 0.1736, 0.1642, 0.8517], ["O", 0.9999, 0.7483, 0.4577], ["P", 0.0647, 0.6831, 0.4248], ["P", 0.4131, 0.1455, 0.9323], ["P", 0.3833, 0.3673, 0.4481], ["O", 0.0613, 0.0012, 0.629], ["O", 0.5491, 0.2225, 0.5353], ["O", 0.4874, 0.6844, 0.962], ["O", 0.4263, 0.5766, 0.9043], ["Si", 0.8861, 0.173, 0.7772], ["O", 0.0245, 0.9869, 0.6989], ["P", 0.8899, 0.665, 0.8283], ["O", 0.716, 0.4099, 0.6056], ["O", 0.8534, 0.8897, 0.4847], ["O", 0.4166, 0.2594, 0.9558], ["O", 0.2118, 0.5233, 0.8261], ["O", 0.0372, 0.5501, 0.4281], ["O", 0.7855, 0.3551, 0.8476], ["O", 0.0728, 0.3453, 0.8184], ["O", 0.8926, 0.7222, 0.8677], ["Si", 0.0822, 0.4718, 0.8366], ["O", 0.8281, 0.2404, 0.6374], ["O", 0.1324, 0.1215, 0.4075], ["O", 0.1782, 0.4968, 0.6504], ["O", 0.3459, 0.6199, 0.7829], ["Si", 0.8403, 0.8585, 0.5858], ["O", 0.7664, 0.7346, 0.9585], ["O", 0.1507, 0.5226, 0.7599], ["O", 0.8711, 0.3725, 0.4072], ["O", 0.9667, 0.9439, 0.4273], ["O", 0.6206, 0.0102, 0.5512], ["O", 0.9041, 0.5748, 0.9373], ["O", 0.7562, 0.6265, 0.8339], ["P", 0.5801, 0.2658, 0.494], ["O", 0.4868, 0.4347, 0.429], ["O", 0.6701, 0.8088, 0.6477], ["O", 0.5585, 0.58, 0.7646], ["O", 0.8917, 0.3185, 0.7746], ["O", 0.4099, 0.1426, 0.655], ["P", 0.3927, 0.6105, 0.9411], ["Si", 0.9965, 0.4691, 0.9204], ["Si", 0.7779, 0.3309, 0.8029], ["O", 0.9691, 0.1682, 0.9572], ["O", 0.3751, 0.8743, 0.407], ["P", 0.9022, 0.8481, 0.4487], ["O", 0.4772, 0.7953, 0.768], ["Si", 0.96, 0.2876, 0.6483], ["P", 0.53, 0.1367, 0.6366], ["O", 0.0446, 0.988, 0.5045], ["Si", 0.889, 0.9767, 0.7153], ["O", 0.5194, 0.009, 0.768], ["O", 0.2289, 0.2118, 0.786], ["O", 0.6916, 0.4654, 0.7183], ["P", 0.1487, 0.6631, 0.9537], ["P", 0.7758, 0.6169, 0.9426], ["P", 0.9147, 0.6756, 0.6373], ["O", 0.7829, 0.6317, 0.6314], ["P", 0.3138, 0.1483, 0.689], ["Si", 0.7174, 0.9423, 0.6491], ["O", 0.9843, 0.5658, 0.6212], ["O", 0.9708, 0.4103, 0.672], ["O", 0.0368, 0.3503, 0.6153], ["O", 0.3772, 0.0712, 0.7194], ["O", 0.9015, 0.8998, 0.5496], ["P", 0.2531, 0.522, 0.7838], ["O", 0.7044, 0.5189, 0.9619], ["O", 0.1354, 0.0449, 0.9767], ["Si", 0.6714, 0.1494, 0.936], ["P", 0.7444, 0.7069, 0.8716], ["O", 0.5177, 0.0618, 0.425], ["O", 0.0455, 0.4616, 0.8778], ["O", 0.7034, 0.4439, 0.788], ["O", 0.3616, 0.0439, 0.9532], ["O", 0.4997, 0.1374, 0.5949], ["Si", 0.1141, 0.2111, 0.8144], ["O", 0.5656, 0.6416, 0.6123], ["O", 0.4071, 0.657, 0.7099], ["O", 0.3432, 0.2678, 0.4209], ["O", 0.9434, 0.71, 0.6745], ["O", 0.8521, 0.3567, 0.992], ["O", 0.6752, 0.8126, 0.87], ["O", 0.7377, 0.0236, 0.4281], ["O", 0.8929, 0.7605, 0.7989], ["Si", 0.7977, 0.7748, 0.7637], ["Si", 0.4419, 0.6597, 0.7499], ["O", 0.6611, 0.2299, 0.4175], ["O", 0.3416, 0.171, 0.8966], ["O", 0.143, 0.1494, 0.9174], ["O", 0.6086, 0.2473, 0.6427], ["P", 0.0591, 0.4661, 0.6412], ["O", 0.7228, 0.6117, 0.9011], ["O", 0.6195, 0.1423, 0.4774], ["O", 0.7654, 0.6386, 0.7562], ["O", 0.6844, 0.8539, 0.7773], ["O", 0.0549, 0.3892, 0.9526], ["O", 0.6304, 0.6225, 0.407], ["O", 0.7066, 0.1933, 0.5836], ["O", 0.597, 0.8876, 0.7146], ["O", 0.2154, 0.0626, 0.6756], ["P", 0.6008, 0.1297, 0.5626], ["O", 0.6429, 0.2248, 0.973], ["O", 0.4405, 0.2159, 0.7673], ["O", 0.8737, 0.3824, 0.9094], ["O", 0.1506, 0.6064, 0.9925], ["O", 0.5393, 0.1161, 0.919], ["P", 0.9208, 0.9885, 0.5154], ["O", 0.3472, 0.8576, 0.9926], ["P", 0.0554, 0.0718, 0.9425], ["O", 0.7953, 0.9642, 0.6127], ["O", 0.4522, 0.2875, 0.4785], ["O", 0.29, 0.4393, 0.4634], ["P", 0.5692, 0.8815, 0.7535], ["O", 0.2403, 0.9738, 0.8818], ["O", 0.198, 0.7089, 0.4278], ["O", 0.7964, 0.9873, 0.6824], ["O", 0.5967, 0.0268, 0.6469], ["O", 0.283, 0.2677, 0.6981], ["P", 0.6767, 0.5259, 0.7529], ["O", 0.8034, 0.7832, 0.4285], ["O", 0.1097, 0.5793, 0.9246], ["P", 0.222, 0.0992, 0.8856], ["O", 0.5846, 0.1581, 0.7179], ["O", 0.9344, 0.7723, 0.6075], ["P", 0.3481, 0.2773, 0.7946], ["O", 0.0012, 0.9761, 0.9225], ["O", 0.9011, 0.907, 0.9903], ["P", 0.8397, 0.2842, 0.8823], ["O", 0.8735, 0.8523, 0.736], ["O", 0.9769, 0.5685, 0.8203], ["O", 0.871, 0.0869, 0.7426], ["P", 0.4916, 0.1175, 0.7421], ["O", 0.7243, 0.7716, 0.5821], ["O", 0.7318, 0.2227, 0.9025], ["O", 0.7382, 0.0341, 0.9508], ["O", 0.6628, 0.3619, 0.4922], ["P", 0.6727, 0.707, 0.6172], ["O", 0.9304, 0.2019, 0.8699], ["O", 0.3533, 0.5036, 0.9662], ["P", 0.6426, 0.1068, 0.4358], ["O", 0.0101, 0.1331, 0.7967], ["O", 0.0261, 0.1812, 0.6696], ["O", 0.3342, 0.4044, 0.7782], ["O", 0.3904, 0.2741, 0.832], ["O", 0.0706, 0.7708, 0.9588], ["P", 0.7182, 0.2879, 0.6159], ["O", 0.7581, 0.1853, 0.7995], ["O", 0.0163, 0.7317, 0.3898], ["P", 0.0766, 0.0524, 0.6649]]}, "definitions": "The barrier for holes is the channel's valence edge less the insulator's, and that for electrons is the insulator's conduction edge less the channel's. By our own rule, the glass's valence edge passes over one filled level for every 20 anions, which in oxides usually puts it 0.2 to 0.7 eV under the highest, and with nitrogen can put it further. Its conduction edge passes over up to as many empty levels that are spread over fewer than ten atoms.", "notes_on_the_results": {"why_null": "Most of this design's stacks have no gap, so charge can cross their interfaces and pin the line-up. The mean barriers are left null, as are those of each stack with no gap."}, "run_times": ["r²SCAN and HSE06 on the channel's crystal in our DFT code (8 atoms): 44 s on 16 vCPUs (Intel Xeon).", "melt, quench and vibrations of the glass with PET-MAD, 6 runs (114 atoms): 2,326 to 2,442 s each on 4 vCPUs (AMD EPYC).", "r²SCAN relaxation of the glass in our DFT code, 5 runs (114 atoms): 423 to 877 s each on 16 vCPUs (AMD EPYC, Intel Xeon).", "levels of the glass in our DFT code, once with HSE06 and twice with dielectric-dependent PBE0, 5 runs (114 atoms): 280 to 1,039 s each on 16 vCPUs (AMD EPYC, Intel Xeon).", "r²SCAN relaxation of the glass in our DFT code, with no result: 3,830 s on 16 vCPUs (AMD EPYC).", "melt and quench of the insulator on the channel with PET-MAD, 10 runs (238 atoms): 823 to 1,501 s each on 16 vCPUs (AMD EPYC, Intel Xeon).", "r²SCAN relaxation of the stack in our DFT code, 10 runs (238 atoms): 347 to 619 s each on 16 vCPUs (AMD EPYC, Intel Xeon)."]}